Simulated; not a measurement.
{"series": "Responses to fields and strains: HfO2 with n Ba on cation sites and n anion vacancies, in a cell of 32 formula units, as a (111) film at 0% strain", "what_changes": "the number n", "about": "These values are gathered from the members' own records, and the series may have further members that aren't given here. A pair of members is compared in the methods that have both. The methods disagree on it if two put it in opposite orders, each by more than any stated margin, and it's otherwise too close to tell if one is within that margin. Signs are counted likewise. A percentage is null where the mean size is within the margin. Agreement between methods doesn't show that they're right.", "quantities": [{"quantity": "the polar phase's static permittivity normal to the film", "methods_and_checks": ["DFT, for one domain at 0 K, from structures that the learned potential PET-MAD proposed. Each functional has its own relaxations. Against measurements, the static permittivity of stress-free cells in r²SCAN+rVV10 had errors of −31 to +145% (8 values) in HfO2 and its alloys and −11 to +27% (6 values) in ZrO2 and its alloys."], "members": [{"member": "n = 0 (Hf32O64)", "r²SCAN+rVV10": 21.0, "r²SCAN": 21.7, "PBEsol": 22.3, "LDA": 21.2}, {"member": "n = 1 (Hf31BaO63)", "r²SCAN+rVV10": 21.4, "r²SCAN": 22.2, "PBEsol": 22.8, "LDA": 21.5}, {"member": "n = 2 (Hf30Ba2O62)", "r²SCAN+rVV10": 22.2, "r²SCAN": 23.3, "PBEsol": 23.8, "LDA": 22.3}], "agreement": {"margin": 0.2, "all methods": {"on_each_member's_sign": {"agree": 3, "disagree": 0}, "on_each_pair's_order": {"agree": 3, "disagree": 0}}, "r²SCAN against r²SCAN+rVV10": {"on_each_member's_sign": {"agree": 3, "disagree": 0}, "on_each_pair's_order": {"agree": 3, "disagree": 0}, "mean_difference": 0.867, "mean_absolute_difference_as_percent_of_the_mean_size": 4.0, "mean_absolute_difference_in_changes_between_members_as_percent_of_their_mean_size": 33.3}, "PBEsol against r²SCAN+rVV10": {"on_each_member's_sign": {"agree": 3, "disagree": 0}, "on_each_pair's_order": {"agree": 3, "disagree": 0}, "mean_difference": 1.43, "mean_absolute_difference_as_percent_of_the_mean_size": 6.7, "mean_absolute_difference_in_changes_between_members_as_percent_of_their_mean_size": 25.0}, "LDA against r²SCAN+rVV10": {"on_each_member's_sign": {"agree": 3, "disagree": 0}, "on_each_pair's_order": {"agree": 3, "disagree": 0}, "mean_difference": 0.133, "mean_absolute_difference_as_percent_of_the_mean_size": 0.6, "mean_absolute_difference_in_changes_between_members_as_percent_of_their_mean_size": 8.3}}}, {"quantity": "the polar phase's e33, in C/m²", "methods_and_checks": ["DFT, for one domain at 0 K, from structures that the learned potential PET-MAD proposed. Each functional has its own relaxations. Signs are for an axis along the polarisation, as counted from the fluorite structure. This quantity wasn't checked against measurements in HfO2 or ZrO2."], "members": [{"member": "n = 0 (Hf32O64)", "r²SCAN+rVV10": -1.4, "r²SCAN": -1.28, "PBEsol": -1.34, "LDA": -1.47}, {"member": "n = 1 (Hf31BaO63)", "r²SCAN+rVV10": -1.44, "r²SCAN": -1.31, "PBEsol": -1.37, "LDA": -1.55}, {"member": "n = 2 (Hf30Ba2O62)", "r²SCAN": -1.37, "PBEsol": -1.45, "LDA": -1.64}]}, {"quantity": "the polar phase's d33 with its plane clamped, in pm/V", "methods_and_checks": ["DFT, for one domain at 0 K, from structures that the learned potential PET-MAD proposed. Each functional has its own relaxations. Signs are for an axis along the polarisation, as counted from the fluorite structure. This quantity wasn't checked against measurements in HfO2 or ZrO2."], "members": [{"member": "n = 0 (Hf32O64)", "r²SCAN+rVV10": -1.78, "r²SCAN": -1.98, "PBEsol": -1.74, "LDA": -1.45}, {"member": "n = 1 (Hf31BaO63)", "r²SCAN+rVV10": -2.27, "r²SCAN": -2.63, "PBEsol": -2.29, "LDA": -1.92}, {"member": "n = 2 (Hf30Ba2O62)", "r²SCAN": -4.79, "PBEsol": -4.17, "LDA": -3.35}]}, {"quantity": "the tetragonal phase's static permittivity normal to the film, with its fourfold axis at about 55° to the film's normal", "methods_and_checks": ["DFT, for one domain at 0 K, from structures that the learned potential PET-MAD proposed. Each functional has its own relaxations. Against measurements, the static permittivity of stress-free cells in r²SCAN+rVV10 had errors of −31 to +145% (8 values) in HfO2 and its alloys and −11 to +27% (6 values) in ZrO2 and its alloys."], "members": [{"member": "n = 0 (Hf32O64)", "r²SCAN+rVV10": 99.1, "r²SCAN": 168.5, "PBEsol": 103.1, "LDA": 62.5}, {"member": "n = 1 (Hf31BaO63)", "note": "In every method the tetragonal cell has distorted with the cell's own period, and only 48 to 52% of the Hf and Zr that could have eight bonds keep them. That can halve its permittivity.", "r²SCAN+rVV10": 28.4, "r²SCAN": 30.1, "PBEsol": 30.8, "LDA": 28.2}, {"member": "n = 2 (Hf30Ba2O62)", "note": "In every method the tetragonal cell has distorted with the cell's own period, and only 36% of the Hf and Zr that could have eight bonds keep them. That can halve its permittivity.", "r²SCAN+rVV10": 28.4, "r²SCAN": 29.2, "PBEsol": 29.9, "LDA": 28.2}], "agreement": {"margin": 0.6, "all methods": {"on_each_member's_sign": {"agree": 3, "disagree": 0}, "on_each_pair's_order": {"agree": 2, "disagree": 0, "too_close_to_tell": 1}}, "r²SCAN against r²SCAN+rVV10": {"on_each_member's_sign": {"agree": 3, "disagree": 0}, "on_each_pair's_order": {"agree": 2, "disagree": 0, "too_close_to_tell": 1}, "mean_difference": 24.0, "mean_absolute_difference_as_percent_of_the_mean_size": 46.1, "mean_absolute_difference_in_changes_between_members_as_percent_of_their_mean_size": 97.0}, "PBEsol against r²SCAN+rVV10": {"on_each_member's_sign": {"agree": 3, "disagree": 0}, "on_each_pair's_order": {"agree": 2, "disagree": 0, "too_close_to_tell": 1}, "mean_difference": 2.63, "mean_absolute_difference_as_percent_of_the_mean_size": 5.1, "mean_absolute_difference_in_changes_between_members_as_percent_of_their_mean_size": 3.5}, "LDA against r²SCAN+rVV10": {"on_each_member's_sign": {"agree": 3, "disagree": 0}, "on_each_pair's_order": {"agree": 2, "disagree": 0, "too_close_to_tell": 1}, "mean_difference": -12.3, "mean_absolute_difference_as_percent_of_the_mean_size": 23.7, "mean_absolute_difference_in_changes_between_members_as_percent_of_their_mean_size": 51.5}}}, {"quantity": "the monoclinic phase's static permittivity normal to the film, with its long axis (when stress-free) at about 55° to the film's normal, its twofold axis at about 55° to the film's normal and the normal within its acute angle", "methods_and_checks": ["DFT, for one domain at 0 K, from structures that the learned potential PET-MAD proposed. Each functional has its own relaxations. Against measurements, the static permittivity of stress-free cells in r²SCAN+rVV10 had errors of −31 to +145% (8 values) in HfO2 and its alloys and −11 to +27% (6 values) in ZrO2 and its alloys."], "members": [{"member": "n = 0 (Hf32O64)", "note": "In r²SCAN+rVV10, r²SCAN and LDA the monoclinic cell lies 25 to 27% of the way from the pure phase to the tetragonal phase, so its permittivity can be far from an undistorted one's.", "r²SCAN+rVV10": 20.1, "r²SCAN": 20.7, "PBEsol": 20.8, "LDA": 19.6}, {"member": "n = 1 (Hf31BaO63)", "note": "In r²SCAN+rVV10 and r²SCAN the monoclinic cell lies 26 to 27% of the way from the pure phase to the polar phase, so its permittivity can be far from an undistorted one's.", "r²SCAN+rVV10": 19.9, "r²SCAN": 20.3, "PBEsol": 20.7, "LDA": 19.7}, {"member": "n = 2 (Hf30Ba2O62)", "note": "In every method the monoclinic cell lies 31 to 39% of the way from the pure phase to the tetragonal phase, so its permittivity can be far from an undistorted one's.", "r²SCAN+rVV10": 21.1, "r²SCAN": 20.0, "PBEsol": 21.0, "LDA": 28.1}], "agreement": {"margin": 0.2, "all methods": {"on_each_member's_sign": {"agree": 3, "disagree": 0}, "on_each_pair's_order": {"agree": 0, "disagree": 2, "too_close_to_tell": 1}}, "r²SCAN against r²SCAN+rVV10": {"on_each_member's_sign": {"agree": 3, "disagree": 0}, "on_each_pair's_order": {"agree": 0, "disagree": 2, "too_close_to_tell": 1}, "mean_difference": -0.0333, "mean_absolute_difference_as_percent_of_the_mean_size": 3.4, "mean_absolute_difference_in_changes_between_members_as_percent_of_their_mean_size": 141.7}, "PBEsol against r²SCAN+rVV10": {"on_each_member's_sign": {"agree": 3, "disagree": 0}, "on_each_pair's_order": {"agree": 1, "disagree": 0, "too_close_to_tell": 2}, "mean_difference": 0.467, "mean_absolute_difference_as_percent_of_the_mean_size": 2.6, "mean_absolute_difference_in_changes_between_members_as_percent_of_their_mean_size": 75.0}, "LDA against r²SCAN+rVV10": {"on_each_member's_sign": {"agree": 3, "disagree": 0}, "on_each_pair's_order": {"agree": 2, "disagree": 0, "too_close_to_tell": 1}, "mean_difference": 2.1, "mean_absolute_difference_as_percent_of_the_mean_size": 12.6, "mean_absolute_difference_in_changes_between_members_as_percent_of_their_mean_size": 625.0}}}]}